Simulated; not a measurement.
{"formula": "Mg4SnSe6", "space_group": "Cc", "property": "point defect", "of": {"defect": "Al on Mg's site", "site": ["Mg", "4a", 0, 0.1007, 0]}, "method": {"name": "HSE06 supercell at one k-point, with the atoms held where r²SCAN+rVV10 left them after a search in PBEsol, and corrected for its size", "program": "VASP 6.6.1, with our DFT code for the band gap and the permittivities, and pydefect 0.10.1 for the correction"}, "notes": ["Charges from +1 to −1 were calculated, in a supercell of 66 atoms whose images lie 12.8 Å apart. There, at one mean-value k-point, away from Γ, VASP relaxed 14 defect structures with PBEsol, and then, with r²SCAN+rVV10, the best at each charge that the defect held. A relaxation stops, often at its first step in the second functional, once it is predicted to gain under 4 meV more in the first or 8 meV in the second, and that gain is counted. One that runs out of steps may have up to 50 meV left. The size correction (after Kumagai and Oba) uses a static permittivity of 9.3 to 11.1 by axis. Of three sites it is on the one that is lowest at a charge of +1, by 0.04 and 0.10 eV in PBEsol. Its other charges were started only there, and on another site its levels may differ. Of the four sites that Mg has, only three were calculated.", "Only the nearest neighbours are listed, so longer bonds may be left out.", "The remaining notes are on the crystal's structure and ground state.", "The gap in r²SCAN+rVV10 is typically 20 to 30% too narrow, by our tests."], "caution": "Some of these results are doubtful; see the notes after them.", "structure": {"cell": {"a": 12.886, "b": 7.339, "c": 13.01, "beta": 108.16}, "sites": [["Mg", "4a", 0, 0.1007, 0], ["Mg", "4a", 0.1253, 0.1031, 0.7897], ["Mg", "4a", 0.152, 0.3814, 0.4848], ["Mg", "4a", 0.3499, 0.1494, 0.1223], ["Sn", "4a", 0.4153, 0.2772, 0.7435], ["Se", "4a", 0.0331, 0.2228, 0.5891], ["Se", "4a", 0.1172, 0.2661, 0.2883], ["Se", "4a", 0.1707, 0.266, 0.9825], ["Se", "4a", 0.3288, 0.0164, 0.8035], ["Se", "4a", 0.345, 0.2156, 0.5418], ["Se", "4a", 0.3928, 0.4018, 0.2919]], "relaxed_in": "r²SCAN+rVV10", "starting_structure": "a calculated one from the Alexandria database"}, "values": {"host_band_gap_eV": 2.68, "stable_charges": null, "transition_levels": [{"charges": "+1/-1", "above_valence_band_eV": null, "below_conduction_band_eV": null}]}, "ground_state": {"method": "r²SCAN+rVV10", "program": "our DFT code", "energy_above_hull_meV_per_atom": 100, "magnetic_order": "none"}, "notes_on_the_results": {"notes": ["VASP then ran HSE06 on three of the defect's structures and on the perfect cell, with the atoms held. Those are the states that were stable in r²SCAN or might become so, and the hybrid hasn't tested any other charge. The valence-band top is the perfect cell's highest level, moved by r²SCAN's step from its k-point to the true top, and the gap of 2.7 eV is HSE06's by our DFT code. These values leave out spin–orbit coupling, which narrows the ground state's gap by 0.07 eV.", "As the Fermi level rises through the gap, the defect's charge seems to go from +1 to −1. (+1/−1) isn't settled: at a charge of 0, the study in r²SCAN, with self-interaction taken out, traps its electron, and the hybrid binds it less than that study does, and by under 0.6 eV if at all, on a structure from that study. Whatever that state's energy, the charges +1 and −1 cross 2.44 eV above the valence-band top and 0.24 eV below the conduction-band bottom, so the donor level is at least that deep. The charge of −1 may not be stable at all, since the state at a charge of 0 may lie lower.", "Counting from the valence-band top, the study from r²SCAN+rVV10's energies, in the same gap, has (+1/0) at 2.30 eV; (0/−1) at 2.47 eV. That study's energy at a charge of 0 isn't plain r²SCAN's, whose self-interaction tends to spread a carrier. The trapped electron's energy is taken from its orbital, as calculated in the same structure without that carrier. Not all of that study's levels are settled.", "At a charge of +1, it has 4 Se at 2.42 to 2.44 Å, where Mg had 4 Se at 2.58 to 2.63 Å. At a charge of −1, it has 4 Se at 2.37 to 2.47 Å, where Mg had 4 Se at 2.58 to 2.63 Å, and one Se atom has moved 1.2 Å off its site.", "With self-interaction taken out, the study in r²SCAN traps an electron 0.38 eV from the conduction-band bottom, at a charge of 0. Methods can differ by half an eV or more on such a carrier, even on one structure.", "These further numbers aren't settled. A state at a charge of 0 isn't counted, since a carrier is bound less than in r²SCAN with its self-interaction taken out. If it is counted, then by HSE06's own states, at +1, 0 and −1, the metastable (+1/0) lies 0.04 eV below the conduction-band bottom.", "HSE06 often makes so wide a gap too narrow, by a few tenths of an eV or, in the widest, by over 2 eV, so levels may lie further from one edge or both than is given, and one just inside the true gap may be missed."], "on_the_method": {"known_error": "Twenty donors' levels were 0.13 eV from measured ones on average, but the eight deeper than 0.1 eV were 0.3 off and the worst 1.2."}}, "run_times": {"this_property": ["Our DFT code, r²SCAN single point (22 atoms, 18 k-points): 14 s on 4 vCPUs (AMD EPYC).", "Our DFT code, r²SCAN single point (22 atoms, 64 k-points): 22 s on 16 vCPUs (Intel Xeon).", "Our DFT code, r²SCAN single point with band energies, 4 runs (22 atoms): from 17 s (32 k-points, bands at 4 k-points) to 44 s (18 k-points, bands at 61 k-points) on 16 vCPUs (Intel Xeon), summing to 1.9 min.", "Our DFT code, HSE06 single point with band energies (22 atoms, 18 k-points, bands at 1 k-point): 2.5 min on 32 vCPUs (Intel Xeon).", "Our DFT code, r²SCAN DFPT Γ-point phonons, permittivity and Born charges with their ground state (22 atoms, 30 k-points, further k-points of its own for the field's response): 5.4 min on 16 vCPUs (Intel Xeon).", "pydefect, finite-size charge corrections, 20 runs: 2 to 4 s each on 4 vCPUs (Intel Xeon), summing to 55 s.", "Its runs, timed or not, include those on the perfect crystal, and the semilocal search for the defect's structures."]}}